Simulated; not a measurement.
{"formula": "CsBiBrF3", "space_group": "C2/m", "property": "refractive index and optical absorption", "method": {"name": "r²SCAN with spin–orbit coupling, by independent particles, with the shift that would give HSE06's gap without the coupling, and without excitons, local fields or phonons", "program": "dft", "known_error": "In our tests it missed 15 measured gaps of compounds of Tl, Pb or Bi by 0.4 eV on average, mostly too low, and eight refractive indices were 4% too high."}, "notes": ["Each transition is smeared by 0.1 eV, which limits how well an onset is placed.", "The remaining notes are on the crystal's structure and ground state.", "Without spin–orbit coupling, the gap in r²SCAN of a compound of Pb, Bi or Po can be far wider than the real one, as it is in PbTe and Bi₂Te₃.", "With spin–orbit coupling a gap in r²SCAN is usually too narrow, so it needn't be nearer the real one than the gap without."], "structure": {"cell": {"a": 19.246, "b": 4.337, "c": 7.137, "beta": 99.66}, "sites": [["Cs", "4i", 0.0529, 0, 0.2589], ["Bi", "4i", 0.347, 0, 0.1874], ["Br", "4i", 0.2839, 0, 0.7681], ["F", "4i", 0.1183, 0, 0.8099], ["F", "4i", 0.4179, 0, 0.4486], ["F", "4i", 0.4374, 0, 0.0619]], "relaxed_in": "r²SCAN", "starting_structure": "a calculated one from the Alexandria database"}, "values": {"refractive_index_at_long_wavelengths": 1.79, "electronic_permittivity": 3.21, "refractive_index_at_589_nm": 1.84, "refractive_index_at_589_nm_by_polarisation": {"at 19° from a": 1.8, "along b": 1.8, "at 28° from c": 1.92}, "birefringence_at_long_wavelengths": 0.099, "birefringence_at_589_nm": 0.12, "abbe_number": 21, "onset_of_direct_absorption_at_1_per_μm_eV": 4.39, "onset_above_band_gap_eV": 0.24, "onset_of_direct_absorption_at_10_per_μm_eV": 4.41, "direct_absorption_at_589_nm_per_μm": 0, "efficiency_of_an_ideal_solar_cell_0.5_μm_thick_by_direct_absorption_percent": 0.0}, "ground_state": {"method": "r²SCAN", "program": "dft", "energy_above_hull_meV_per_atom": 30, "magnetic_order": "none"}, "notes_on_the_results": {"notes": ["Every transition is moved up by 0.64 eV, which without the coupling would make the least direct gap 5.16 eV, as in HSE06. The coupling narrows r²SCAN's least direct gap by 0.77 eV, to 3.75 eV, which the shift makes 4.39 eV. It narrows r²SCAN's band gap by 0.72 eV, and the same change turns the 4.87 eV in HSE06 into 4.15 eV.", "Up to 11 eV, the mean ε₂, smoothed by 0.1 eV, has peaks of 3.2 at 5.2 eV, 3.3 at 7.6 eV and 2.2 at 8.5 eV.", "Without the coupling, by the same functional and shift, absorption would reach 1 per μm at 5.16 eV, which is 0.29 eV above its band gap of 4.87 eV; the index at 589 nm would be 1.80; the Abbe number would be 27.7; a film's efficiency would be 0.0%.", "The remaining notes are on the crystal's structure and ground state.", "The crystal's relaxation began in space group P-1 with 12 atoms in the primitive cell, and ended within 0.03 Å of the higher symmetry of space group C2/m."]}, "run_times": {"this_property": ["r²SCAN single point (12 atoms, 36 k-points): 18 s on 4 vCPUs (Intel Xeon).", "r²SCAN single point (12 atoms, 144 k-points): 13 s on 16 vCPUs (Intel Xeon).", "HSE06 single point with band energies (12 atoms, 20 k-points, bands at 9 k-points): 9 s on 16 vCPUs (AMD EPYC).", "r²SCAN+SOC single point with band energies (12 atoms, 36 k-points, with a search for the band edges over many further k-points): 25 s on 16 vCPUs (Intel Xeon).", "r²SCAN+SOC single point with independent-particle optics (12 atoms, 84 k-points, 672-point k-mesh for the optics, 214 bands): 11 min on 16 vCPUs (Intel Xeon).", "r²SCAN single point with independent-particle optics (12 atoms, 84 k-points, 672-point k-mesh for the optics, 107 bands): 1.8 min on 16 vCPUs (Intel Xeon).", "r²SCAN single point with independent-particle optics (12 atoms, 72 k-points, 36-point k-mesh for the optics, 107 bands, k·p interpolation between the k-points): 95 s on 4 vCPUs (Intel Xeon).", "Together these used 3.7 vCPU-hours."]}}